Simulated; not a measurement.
{"formula": "ScMoC2", "space_group": "P6_3/mmc", "property": "relaxed structure and formation energy", "method": {"name": "r²SCAN", "program": "dft", "known_error": "On alloys and other crystals with few anions or none in our tests, it missed measured formation enthalpies by 0.05 eV per atom and volumes by 1.5% on average. Its competing phases and elements may have used one too. Put on one zero, their energies agreed within 0.13 meV per atom in nine of ten, but about one magnetic run in fifty ended in another state."}, "notes": ["A learned potential took the relaxation's first steps, and DFT finished it. No distortion of lower symmetry was looked for, except any that an order of spins or orbitals brings, so the crystal may be unstable against one.", "The hull is built from a list of measured and predicted phases of these elements, in the same method. Most of those were relaxed by a learned potential and then loosely by DFT, which in a few left the potential's cell as it was.", "In our tests the cohesive energies of 22 transition metals missed by 0.4 eV per atom on average, and a compound carries its elements' errors in proportion.", "The states at the Fermi level are averaged over about 0.1 eV.", "The formation energy is relative to hcp Sc (ferromagnetic in r²SCAN, unlike the real metal; the moments lower that metal by about 40 meV per Sc atom), bcc Mo and graphite."], "structure": {"cell": {"a": 3.125, "c": 10.479}, "sites": [["Sc", "2a", 0, 0, 0], ["Mo", "2c", "1/3", "2/3", 0.25], ["C", "4f", "1/3", "2/3", 0.6348]], "relaxed_in": "r²SCAN", "before_relaxation": {"source": "a guess, made by putting other elements into another crystal's structure, and relaxing or resizing it with learned potentials", "space_group": "P6_3/mmc", "cell": {"a": 3.09, "c": 10.703}, "sites": [["Sc", "2a", 0, 0, 0], ["Mo", "2c", "1/3", "2/3", 0.25], ["C", "4f", "1/3", "2/3", 0.6328]]}}, "values": {"formation_energy_eV_per_atom": -0.455, "energy_above_hull_meV_per_atom": 6, "cohesive_energy_eV_per_atom": 6.68, "band_gap_eV": 0.0, "states_at_fermi_level_per_eV_per_atom": 0.69, "unenhanced_sommerfeld_coefficient_mJ_per_K2_per_mol_of_atoms": 1.62, "density_g_per_cm3": 6.18, "volume_Å3_per_atom": 11.08, "magnetic_order": "none", "dimensions_of_bonding": 3, "is_polar": false, "nearest_neighbours_Å": {"Mo–C": 2.17, "Sc–C": 2.29}, "neighbours": {"Sc": "6 C at 2.29 Å, 6 Sc at 3.13 Å and 6 Mo at 3.18 Å [ScC₆ octahedron, angles 86 to 94°]", "Mo": "6 C at 2.17 Å, 6 Mo at 3.13 Å and 6 Sc at 3.18 Å [distorted MoC₆ trigonal prism]", "C": "3 Mo at 2.17 Å and 3 Sc at 2.29 Å"}, "lowest_mixture_of_other_formulas": [{"formula": "Sc2Mo2C3", "space_group": "C2/m", "share_of_atoms": 0.875, "formation_energy_eV_per_atom": -0.527, "structure_is_from": "OQMD"}, {"formula": "C", "share_of_atoms": 0.125}], "energy_above_that_mixture_meV_per_atom": 6}, "notes_on_the_results": {"notes": ["Through its 6 C, Sc shares edges with 6 Sc and 6 Mo, and corners with 6 Mo. Through its 6 C, Mo shares edges with 6 Sc and 6 Mo, and corners with 6 Sc.", "Learned potentials relaxed some other structures of this formula and put them higher, and DFT didn't calculate them. The nearest is in space group Pnma, and is estimated to lie about 65 meV per atom higher.", "The relaxed crystal is itself among the listed phases, one built by analogy with a form of ScCrC₂.", "No lower state came from starting with parallel or opposed spins. The first, coarse run had moments, which died in the relaxation."]}, "run_times": {"relaxation_and_ground_state": ["The learned potential PET-MAD, first guess at the structure, which DFT may not use (8 atoms): 9 s on 4 vCPUs (AMD EPYC).", "r²SCAN single point, 8 runs (8 atoms): from 6 s (484 k-points, light settings) to 12 s (484 k-points, spin-polarised, light settings) on 4 vCPUs (AMD EPYC), summing to 67 s.", "r²SCAN single point, 3 runs (16 atoms, spin-polarised, light settings): from 9 s (242 k-points) to 13 s (288 k-points) on 16 vCPUs (AMD EPYC), summing to 34 s.", "r²SCAN relaxation, 3 runs (8 atoms): from 8 s (1,280 k-points, 5 steps) to 13 s (576 k-points, spin-polarised, 7 steps) on 16 vCPUs (AMD EPYC), summing to 33 s.", "r²SCAN single point with band energies (8 atoms, 676 k-points, bands at 212 k-points): 13 s on 4 vCPUs (AMD EPYC).", "Together these used 24 vCPU-minutes."]}}